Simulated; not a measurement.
{"formula": "Ag2HgGeTe2S2", "space_group": "Fmm2", "property": "plasma frequency and Fermi velocity", "method": {"name": "r²SCAN+rVV10", "program": "The DFT code and BoltzTraP2 26.3.1", "known_error": "In our tests on 28 metals, its plasma frequencies missed the measured ones by 13% in the median and were mostly too high, most of all in the magnets Fe and FeSn, at 1.7 and 2.6 times the measured."}, "notes": ["The remaining notes are on the crystal's structure and ground state.", "r²SCAN+rVV10 puts Cu's and Ag's filled d levels too high, so such a compound's gap is typically 0.6 to 1.1 eV too narrow, and can close."], "caution": "Some of these results are doubtful; see the notes after them.", "structure": {"cell": {"a": 8.329, "b": 8.748, "c": 11.895}, "sites": [["Ag", "8b", 0.25, 0.25, 0], ["Hg", "4a", 0, 0, 0.2274], ["Ge", "4a", 0, 0, 0.7073], ["Te", "8c", 0, 0.2281, 0.8454], ["S", "8d", 0.2225, 0, 0.6]], "relaxed_in": "r²SCAN+rVV10", "starting_structure": "a calculated one from the Open Quantum Materials Database"}, "values": {"plasma_frequency_eV": null, "rms_fermi_velocity_1e5_m_per_s": null, "resistivity_times_mean_free_path_1e-16_ohm_m2": null}, "ground_state": {"method": "r²SCAN+rVV10", "program": "dft", "energy_above_hull_meV_per_atom": 71, "magnetic_order": "none"}, "notes_on_the_results": {"notes": ["BoltzTraP2 interpolated the bands from 1136 irreducible k-points. The sums over the Fermi surface are at 300 K, without spin–orbit coupling. The plasma frequency is Drude's, unscreened. All electrons are taken to have one mean free path λ, which isn't calculated. Correlations that make electrons heavier are left out. The figures below failed a check, so they are only a guide, and aren't given as values.", "The plasma frequency is 0.30 eV along a, 0.28 along b and 0.22 along c, with a root mean square of 0.27. The root-mean-square velocity is 3.23 × 10⁵ m/s.", "The resistivity times λ is 1800 × 10⁻¹⁶ Ω m² along a, 3000 along b and 4900 along c, with a harmonic mean of 2800. A product of over 999 isn't given as a value, since it is only rough, and the k-mesh's noise can make it far too low.", "With under 0.02 states per eV and atom at the Fermi level the sums are unsure, since the k-meshes may miss or misjudge such small pockets of carriers."]}, "run_times": {"this_property": ["r²SCAN+rVV10 single point with band energies, 7 runs (8 atoms, 200 k-points): from 14 s (bands at 79 k-points) to 46 s (bands at 1,136 k-points) on 16 vCPUs (AMD EPYC), summing to 2.6 min.", "BoltzTraP2, band interpolation and Boltzmann transport, 4 runs (8 atoms, 2 bands): from 2 s (79 irreducible k-points) to 6 s (1,136 irreducible k-points) on 4 vCPUs (Intel Xeon), summing to 12 s.", "Together these used 42 vCPU-minutes."]}}